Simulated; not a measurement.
{"formula": "CoRh2", "space_group": "Cm", "property": "magnetic moments under pressure", "method": {"name": "r²SCAN, from cells of slightly less and more volume with the shape and atoms relaxed, at 0 K", "program": "dft", "known_error": "In our tests of r²SCAN on three strongly magnetic metals, the net moment's fall with pressure was within 12% of the measured one in two of them, but three times too small in YFe₂, and in 29 crystals whose d ln m/d ln V was 1 or more, another meta-GGA found no magnetic order in half, and typically differed by a factor of two in the rest."}, "notes": ["The remaining notes are on the crystal's structure and ground state.", "r²SCAN puts the magnetic metals Cr, Fe and Co too low in energy beside many of their compounds, so one that has been made can seem unstable, most of all where that element is among its competing phases.", "r²SCAN can give a metal moments that are too large, or that the real one lacks, and can choose the wrong order."], "caution": "The crystal's structure or ground state is in some doubt; see the notes after the results.", "values": {"log_moment_slope_with_log_volume": 1.45, "hydrostatic_bulk_modulus_GPa": 241}, "structure": {"cell": {"a": 9.619, "b": 2.666, "c": 6.294, "beta": 104.22}, "sites": [["Co", "2a", 0, 0, 0], ["Co", "2a", 0.3351, 0, 0.678], ["Rh", "2a", 0.053, 0, 0.6241], ["Rh", "2a", 0.3935, 0, 0.2823], ["Rh", "2a", 0.6698, 0, 0.3403], ["Rh", "2a", 0.7261, 0, 0.9471]], "relaxed_in": "r²SCAN", "starting_structure": "a calculated one from the Alexandria database"}, "ground_state": {"method": "r²SCAN", "program": "dft", "energy_above_hull_meV_per_atom": 40, "magnetic_order": "ferromagnetic"}, "notes_on_the_results": {"notes": ["With 2% less and more volume (steps of 0.02 in ln V), and the shape and atoms relaxed, in the same magnetic order, the pressure changes by +5.08 and −4.55 GPa, which is a bulk modulus of 241 GPa. Each 1% of volume changes a by 0.31%, b by 0.33% and c by 0.35%, and the angles too.", "The integral of the spin density's size, which is 1.23 μB per atom, changes by −2.72% when squeezed and by +3.07% when stretched, so d ln m/d ln V is 1.45. The net moment changes by −0.089 and +0.101 μB per formula unit.", "The remaining notes are on the crystal's structure and ground state.", "The ground state leaves out spin–orbit coupling, which is strong on Rh, and can change or remove the moments, and with them the order and any gap."]}, "run_times": {"this_property": ["r²SCAN relaxation in a fixed cell, 9 runs (6 atoms, 1,152 k-points, spin-polarised): from 52 s to 94 s (both of those: 3 steps) on 16 vCPUs (Intel Xeon), summing to 11 min."]}}